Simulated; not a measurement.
{"formula": "TmNi2Si2", "space_group": "I4/mmm", "property": "relaxed structure and formation energy", "method": {"name": "r²SCAN", "program": "our DFT code", "known_error": "On compounds of trivalent lanthanides with 4f in the core in our tests, it missed measured volumes by 1.5% and five formation enthalpies by 0.1 eV per atom on average. Its competing phases and elements may have used one too. Put on one zero, their energies agreed within 0.13 meV per atom in nine of ten, but about one magnetic run in fifty ended in another state."}, "notes": ["A learned potential took the relaxation's first steps, and DFT finished it. No distortion of lower symmetry was looked for, except any that an order of spins or orbitals brings, so the crystal may be unstable against one.", "The hull is built from a list of measured and predicted phases of these elements, in the same method. Most of those were relaxed by a learned potential and then loosely by DFT, which in a few left the potential's cell as it was.", "The states at the Fermi level are averaged over about 0.1 eV.", "Our list of phases has no other structure of this formula, so none was compared.", "Tm is calculated as trivalent, with its 4f electrons held in the core, so their moment and levels are left out. Its PAW file is pslibrary's, regenerated with an added f projector that was set by agreement with VASP."], "values": {"formation_energy_eV_per_atom": -0.875, "energy_above_hull_meV_per_atom": 0, "band_gap_eV": 0.0, "states_at_fermi_level_per_eV_per_atom": 0.6, "unenhanced_sommerfeld_coefficient_mJ_per_K2_per_mol_of_atoms": 1.4, "density_g_per_cm3": 7.89, "volume_Å3_per_atom": 14.41, "magnetic_order_without_4f_moments": "none", "dimensions_of_bonding": 3, "is_polar": false, "nearest_neighbours_Å": {"Ni–Si": 2.28, "Tm–Si": 3.01}, "neighbours": {"Tm": "8 Si at 3.01 Å and 8 Ni at 3.06 Å [2 more Si at 3.53 Å]", "Ni": "4 Si at 2.28 Å, 4 Ni at 2.76 Å and 4 Tm at 3.06 Å", "Si": "4 Ni at 2.28 Å, 1 Si at 2.39 Å and 4 Tm at 3.01 Å [1 more Tm at 3.53 Å]"}, "shortest_distances_of_other_pairs_Å": {"Tm–Tm": 3.91}, "lowest_mixture_of_other_formulas": [{"formula": "TmNi3Si2", "space_group": "C2/m", "share_of_atoms": 0.6, "formation_energy_eV_per_atom": -0.79, "structure_is_from": "Alexandria"}, {"formula": "TmNiSi2", "space_group": "Cmcm", "share_of_atoms": 0.4, "formation_energy_eV_per_atom": -0.858, "structure_is_from": "the Materials Project"}], "energy_above_that_mixture_meV_per_atom": -58}, "structure": {"cell": {"a": 3.908, "c": 9.439}, "sites": [["Tm", "2a", 0, 0, 0], ["Ni", "4d", 0, 0.5, 0.25], ["Si", "4e", 0, 0, 0.3736]], "relaxed_in": "r²SCAN", "before_relaxation": {"source": "a calculated one from the Materials Project", "space_group": "I4/mmm", "cell": {"a": 3.902, "c": 9.46}, "sites": [["Tm", "2a", 0, 0, 0], ["Ni", "4d", 0, 0.5, 0.25], ["Si", "4e", 0, 0, 0.3742]]}}, "notes_on_the_results": {"notes": ["The formation energy is relative to hcp Tm (with weak ferromagnetic 5d moments in r²SCAN; another order or stacking of that metal may lie slightly lower), ferromagnetic fcc Ni and diamond Si.", "The relaxed crystal is itself among the listed phases, one from the Materials Project, and the Materials Project or the COD lists a sample in its space group.", "Formation energies here have false steps from one lanthanide to the next. The energy above the hull mostly cancels these steps. These calculations overstate the lanthanides' contraction. In our r²SCAN tests against measured cells, insulators' volumes were typically 2% too large with Pr or Nd and 1 to 2% too small with Dy to Tm, against 0.5% too large with Y, La or Lu.", "No lower state came from starting with parallel or opposed spins."]}, "run_times": {"relaxation_and_ground_state": ["Our DFT code, r²SCAN single point, 11 runs: from 8 s (5 atoms, 128 k-points, spin-polarised) to 22 s (10 atoms, 256 k-points, spin-polarised, light settings) on 4 vCPUs, summing to 2.1 min.", "Our DFT code, r²SCAN relaxation, 2 runs (5 atoms, 5 steps): 8 s (512 k-points) and 19 s (1,200 k-points) on 4 vCPUs.", "Our DFT code, r²SCAN single point with band energies (5 atoms, 600 k-points, bands at 284 k-points): 14 s on 4 vCPUs (AMD EPYC).", "Together these used 11 vCPU-minutes."]}}